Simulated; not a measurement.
{"formula": "InOBr", "space_group": "Pmmn", "property": "one free layer's structure and bands, and the energy to peel it off the crystal", "method": {"name": "r²SCAN+rVV10, with HSE06 for the gap that is marked so", "program": "dft", "known_error": "In our tests its exfoliation energies lay within the wide scatter of measurements for three crystals and 35% under the one measurement for a fourth, the gaps of 11 monolayers were on average a fifth narrower than tunnelling spectra give on a substrate (which itself narrows them), and the ionisation energies of three dichalcogenides were within 0.15 eV of the usual values on a substrate, so that with the narrow gaps their affinities came out 0.4 to 0.6 eV too large, while wide-gap BN's ionisation energy was 1.5 eV too small. Those tests were all without HSE06."}, "notes": ["X lies along the layer's a, and Y along its b.", "The layer's values leave out spin–orbit coupling.", "The shortest contact between the crystal's layers is Br–Br.", "The layer was relaxed with about 14 Å of vacuum between its images, keeping its symmetry, and wasn't tested for distortions or unstable vibrations. Its cell is converged to about 0.3% by its stress, with any steps made between relaxations in fixed cells.", "The space group and the ground state are the bulk crystal's, as are the sizes of the errors in the later notes, though their warnings about the method hold for the layer too.", "The remaining notes are on the crystal's structure and ground state.", "The gap in r²SCAN+rVV10 is typically 20 to 30% too narrow, by our tests."], "caution": "Some of these results are doubtful; see the notes after them.", "values": {"exfoliation_energy_meV_per_Å2": 14.1, "exfoliation_energy_meV_per_atom": 34, "layer_band_gap_eV": 3.05, "layer_gap_is_direct": null, "layer_least_direct_gap_eV": 3.12, "layer_least_direct_gap_at": "Γ", "layer_band_gap_hse06_eV": 3.71, "layer_ionisation_energy_eV": 7.55, "layer_electron_affinity_eV": 4.5, "layer_magnetic_order": "none", "layer_thickness_between_outermost_nuclei_Å": 5.89, "layer_strain_when_freed_percent": 0.0, "layer_spacing_in_the_crystal_Å": 8.66, "shortest_contact_between_layers_Å": 3.88}, "structure": {"free_layer": {"layer_group_in_its_standard_setting": "pmmn", "cell": {"a": 3.632, "b": 4.054, "gamma": 90.0}, "columns": ["element", "x", "y", "height_Å"], "atoms": [["In", 0.75, 0.75, -0.991], ["In", 0.25, 0.25, 0.991], ["O", 0.75, 0.25, -0.328], ["O", 0.25, 0.75, 0.328], ["Br", 0.25, 0.75, -2.943], ["Br", 0.75, 0.25, 2.943]], "relaxed_in": "r²SCAN+rVV10"}, "bulk_crystal": {"origin_choice": 2, "cell": {"a": 3.632, "b": 4.054, "c": 8.655}, "sites": [["In", "2a", 0.25, 0.25, 0.1145], ["O", "2b", 0.25, 0.75, 0.0379], ["Br", "2b", 0.25, 0.75, 0.66]], "relaxed_in": "r²SCAN+rVV10", "starting_structure": "a calculated one from the Materials Project"}}, "ground_state": {"method": "r²SCAN+rVV10", "program": "dft", "energy_above_hull_meV_per_atom": 0, "magnetic_order": "none"}, "notes_on_the_results": {"notes": ["The layer's gap comes out indirect, with its valence top at X and its conduction bottom at Γ, but by under 0.1 eV, too little for the method to settle.", "In HSE06, by the DFT code, at the same positions and without spin–orbit coupling, the layer's gap is 3.71 eV, direct or nearly so. The crystal's gap in HSE06 is 3.32 eV."]}, "run_times": {"this_property": ["r²SCAN+rVV10 single point, 4 runs (6 atoms): from 7 s to 10 s (both of those: 168 k-points) on 4 vCPUs (AMD EPYC), summing to 34 s.", "r²SCAN+rVV10 relaxation in a fixed cell, 3 runs (6 atoms, 42 k-points, cell with vacuum): from 8 s (2 steps) to 16 s (5 steps) on 4 vCPUs (AMD EPYC), summing to 38 s.", "r²SCAN+rVV10 single point with band energies, 2 runs (6 atoms, 42 k-points, cell with vacuum): 12 s (bands at 12 k-points) and 15 s (bands at 62 k-points) on 4 vCPUs (AMD EPYC).", "HSE06 single point with band energies, 2 runs (6 atoms): 13 s (25 k-points, bands at 3 k-points, cell with vacuum) and 14 s (108 k-points, bands at 4 k-points) on 16 vCPUs (AMD EPYC).", "Together these used 14 vCPU-minutes."]}}